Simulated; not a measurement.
{"formula": "Pb2Ti3O8", "space_group": "C2/m", "property": "band gap", "method": {"name": "HSE06, without phonons or spin–orbit coupling, but for the values that name the coupling", "program": "dft", "known_error": "In our tests on 25 oxides of early transition metals to which it gave 2 to 4 eV, HSE06 missed the measured gap, mostly an edge of absorption, by 0.4 eV on average, and was usually too wide."}, "notes": ["The change that spin–orbit coupling makes to the gap is from HSE06 made self-consistent with it.", "Coordinates of k are in the reciprocal axes of the conventional cell."], "values": {"band_gap_eV": 2.81, "gap_type": "indirect", "valence_top_at": "zone-boundary point k = (1, 0, 0)", "conduction_bottom_at": "Γ", "least_direct_gap_eV": 3.0, "least_direct_gap_at": "zone-boundary point k = (1, 0, 0)", "band_gap_with_spin_orbit_eV": 2.72, "least_direct_gap_with_spin_orbit_eV": 2.96}, "structure": {"cell": {"a": 12.213, "b": 5.999, "c": 5.133, "beta": 109.71}, "sites": [["Pb", "4i", 0.2932, 0, 0.8368], ["Ti", "2a", 0, 0, 0], ["Ti", "4h", 0, 0.2591, 0.5], ["O", "4i", 0.0874, 0, 0.3974], ["O", "4i", 0.4022, 0, 0.5365], ["O", "8j", 0.0905, 0.2272, 0.8908]], "relaxed_in": "r²SCAN+rVV10", "starting_structure": "a calculated one, made by putting other elements into a structure from the Materials Project or the Crystallography Open Database and relaxing it with the learned potential PET-OMat"}, "ground_state": {"method": "r²SCAN+rVV10", "program": "dft", "energy_above_hull_meV_per_atom": 39, "band_gap_eV": 1.89, "band_gap_with_spin_orbit_eV": 1.83, "magnetic_order": "none"}, "run_times": {"this_property": ["HSE06 single point (13 atoms, 60 k-points): 54 s on 16 vCPUs (AMD EPYC).", "HSE06 single point with band energies (13 atoms, 30 k-points, bands at 1 k-point): 28 s on 16 vCPUs (AMD EPYC).", "HSE06+SOC single point with band energies (13 atoms, 30 k-points, bands at 1 k-point): 4.3 min on 16 vCPUs (AMD EPYC).", "Together these used 90 vCPU-minutes."]}}